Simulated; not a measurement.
{"formula": "V2FeRu3", "space_group": "P4/mmm", "property": "optical response and colour of a metal", "method": {"name": "r²SCAN", "program": "dft", "known_error": "In our tests on 21 metals, its reflectance near 633 nm missed the measured one by 4 percentage points in the median, but by 19 to 28 in copper, TiN and AuAl₂, and in an earlier test by 38 in VN."}, "notes": ["The spectrum is that of independent particles, without local fields or spin–orbit coupling. The free electrons' damping isn't calculated, but taken as 0.1 eV. The transitions between bands are smeared by 0.1 eV, and their lifetimes, which would smooth peaks and dips, are left out.", "A reflectance is a flat surface's at normal incidence, and the colour is that of its mirror reflection in daylight. They and ε are means over polarisations. The film is free-standing and has that mean ε, and the sunlight is AM1.5G. The sphere is far smaller than the wavelength, and a value for a range is a mean over photon energy. The dip is the lowest clear local minimum from 390 to 750 nm, and its place is only rough.", "These are the figures of the magnetic order that is given, and can change much with that order. The plasma energy and colour can be far off if the moments are false.", "The lowest plasmon is taken as the first energy at which ε₁ rises through zero with an ε₂ under 2, or under 5 if that zero is sharp. The strongest peak of energy loss can lie far higher. Over 8 eV ε₁ often grazes zero, so the plasmon can be many eV wide, and another zero could have counted. Its energy hasn't been tested against measurement.", "The remaining notes are on the crystal's structure and ground state.", "r²SCAN puts the magnetic metals Cr, Fe and Co too low in energy beside many of their compounds, so one that has been made can seem unstable, most of all where that element is among its competing phases.", "r²SCAN can give a metal moments that are too large, or that the real one lacks, and can choose the wrong order."], "values": {"unscreened_plasma_energy_of_free_electrons_eV": 3.91, "least_unscreened_plasma_energy_over_polarisations_eV": 3.19, "polarisation_of_plasmon_and_onset": "across c", "lowest_plasmon_eV": 10.57, "interband_onset_eV": null, "reflectance_percent": {"450 nm": 63, "550 nm": 63, "633 nm": 59, "650 nm": 59}, "permittivity_at_633_nm": {"ε1": 15, "ε2": 37}, "dip_in_reflectance": {"wavelength_nm": 650, "reflectance_percent": 59}, "interband_ε2": {"0.5 eV": 71, "0.75 eV": 34, "1 eV": 30, "1.25 eV": 47, "1.5 eV": 42, "2 eV": 38, "3 eV": 36, "5 eV": 11}, "colour_CIELAB": {"L*": 83, "a*": -1, "b*": -1, "C*": 1}, "sunlight_absorbed_by_an_opaque_piece_percent": 38, "daylight_through_a_10_nm_film_percent": 9, "width_of_hyperbolic_range_eV": 0.0, "absorption_of_a_small_sphere_in_water_um2_per_um3": {"400 to 700 nm": 6.5, "700 to 1350 nm": 2.8}, "mean_interband_ε2_from_800_to_2500_nm": 41}, "structure": {"cell": {"a": 2.999, "c": 8.896}, "sites": [["V", "2g", 0, 0, 0.3263], ["Fe", "1a", 0, 0, 0], ["Ru", "1d", 0.5, 0.5, 0.5], ["Ru", "2h", 0.5, 0.5, 0.171]], "relaxed_in": "r²SCAN", "starting_structure": "a calculated one from the Alexandria database"}, "ground_state": {"method": "r²SCAN", "program": "dft", "energy_above_hull_meV_per_atom": 3, "magnetic_order": "ferrimagnetic"}, "notes_on_the_results": {"notes": ["The free electrons' plasma energy is 3.91 eV (4.2 across c and 3.2 along c). The plasmon is given for light polarised across c, where the crystal conducts best. That polarisation's ε₁ first rises through zero at 0.80 eV, but with an ε₂ of 33 that is too damped to count as a plasmon. The lowest zero that is sharp, or has little loss, is the plasmon at 10.57 eV.", "Up to 8 eV, the mean ε₂ of the transitions between bands has a local peak of 49 at 1.3 eV. For light polarised across c, the ε₂ of the transitions between bands is already over 1 at 0.3 eV, the lowest energy that is looked at, so no onset is given. A clear window, in which it stays under 1 just above the plasmon, is looked for only where the plasmon lies under 5 eV.", "The absorption of a small sphere of it in water has no strong, clear peak between 0.5 and 5 eV, but rises to 37 μm² per μm³ by 5 eV. The sphere's plasmon needs ε₁ near −3.5 and a small ε₂.", "From 2.79 eV to 2.89 eV, ε₁ is negative for one polarisation and positive for another. But to count as hyperbolic it has to be larger in size than ε₂ in both, and no such range is 0.05 eV wide. Within that stretch it comes nearest at 2.84 eV, where ε is −2.3 + 40i across c and 1.8 + 37i along c."]}, "run_times": {"this_property": ["r²SCAN single point with independent-particle optics (6 atoms, 1,152 k-points, 104 bands, k·p interpolation between the k-points, spin-polarised): 2.2 min on 4 vCPUs (AMD EPYC)."]}}